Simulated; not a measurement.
{"formula": "YIrSb", "space_group": "Pnma", "property": "plasma frequency and Fermi velocity", "method": {"name": "r²SCAN", "program": "The DFT code and BoltzTraP2 26.3.1", "known_error": "In our tests on 28 metals, its plasma frequencies missed the measured ones by 13% in the median and were mostly too high, most of all in the magnets Fe and FeSn, at 1.7 and 2.6 times the measured."}, "notes": ["BoltzTraP2 interpolated the bands from 2430 irreducible k-points. The sums over the Fermi surface are at 300 K, without spin–orbit coupling. The plasma frequency is Drude's, unscreened. All electrons are taken to have one mean free path λ, which isn't calculated. Correlations that make electrons heavier are left out."], "structure": {"cell": {"a": 7.18, "b": 4.496, "c": 7.886}, "sites": [["Y", "4c", 0.011, 0.25, 0.1942], ["Ir", "4c", 0.2936, 0.25, 0.9124], ["Sb", "4c", 0.1795, 0.25, 0.5894]], "relaxed_in": "r²SCAN", "starting_structure": "a calculated one, made by putting other elements into a structure from the Materials Project or the Crystallography Open Database and relaxing it with the learned potential PET-OMat"}, "values": {"plasma_frequency_eV": 3.66, "rms_fermi_velocity_1e5_m_per_s": 4.99, "resistivity_times_mean_free_path_1e-16_ohm_m2": 19.4, "lowest_plasma_frequency_eV": 2.88, "highest_plasma_frequency_eV": 4.68, "resistivity_times_mean_free_path_along_best_axis_1e-16_ohm_m2": 11.6, "resistivity_times_mean_free_path_along_worst_axis_1e-16_ohm_m2": 31.1}, "ground_state": {"method": "r²SCAN", "program": "dft", "energy_above_hull_meV_per_atom": 0, "magnetic_order": "none"}, "notes_on_the_results": {"notes": ["The plasma frequency is 4.68 eV along b, 3.15 along c and 2.88 along a, with a root mean square of 3.66. On their own k-mesh, these sums have 0.44 states per eV and atom at the Fermi level.", "The resistivity times λ is 11.6 × 10⁻¹⁶ Ω m² along b, 27.6 along c and 31.1 along a, with a harmonic mean of 19.4."]}, "run_times": {"this_property": ["r²SCAN single point with band energies, 10 runs (12 atoms, 168 k-points): from 10 s (bands at 69 k-points) to 63 s (bands at 959 k-points) on 16 vCPUs (AMD EPYC), summing to 4.9 min.", "BoltzTraP2, band interpolation and Boltzmann transport, 5 runs (12 atoms, 6 bands): from 3 s (69 irreducible k-points) to 43 s (2,430 irreducible k-points) on 4 vCPUs (AMD EPYC), summing to 59 s.", "Together these used 83 vCPU-minutes."]}}